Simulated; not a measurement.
{"formula": "TeO2", "space_group": "P4_12_12", "property": "band gap", "method": {"name": "HSE06, without phonons or spin–orbit coupling, but for the values that name the coupling", "program": "dft"}, "notes": ["HSE06's band edges were sought on its k-mesh, at points where the ground state's bands lie at or near their edges, and where its own levels pointed to a narrower gap. So a place that symmetry doesn't fix is usually taken from those bands, and is only rough.", "The change that spin–orbit coupling makes to the gap is from HSE06 made self-consistent with it.", "Coordinates of k are in the reciprocal axes of the conventional cell."], "values": {"band_gap_eV": 4.16, "gap_type": "indirect", "valence_top_at": "near k = (0.33, 0, 0)", "conduction_bottom_at": "near k = (0.25, 0.25, 0)", "least_direct_gap_eV": 4.22, "least_direct_gap_at": "near k = (0.24, 0.24, 0)", "band_gap_with_spin_orbit_eV": 4.06, "least_direct_gap_with_spin_orbit_eV": 4.12}, "measured": ["The measured optical gap is 3.69 eV, from a Tauc plot for an indirect gap, at room temperature, by diffuse reflectance, on a powder, taken here to be of the form with space group P4_12_12 (Han et al., Materials Advances, 2024).", "A measured optical gap includes the effect of vibrations, which usually narrow it, by as much as 1 eV in the widest gaps. The exciton's binding lowers it too, and only some calculations include that. It can lie above a calculated one where the gap is indirect or forbidden, or where it is read from a Tauc plot, which depends on the kind of transition that is assumed.", "Measured: optical gap 3.5 eV.", "Measured: optical gap 3.75 eV (α).", "Measured: smallest direct gap 3.79 eV (alpha-TeO2 (paratellurite), powder, diffuse reflectance spectroscopy)."], "structure": {"cell": {"a": 4.845, "c": 7.704}, "sites": [["Te", "4a", 0.0299, 0.0299, 0], ["O", "8b", 0.1389, 0.262, 0.184]], "relaxed_in": "r²SCAN", "starting_structure": "a calculated one from the Materials Project"}, "ground_state": {"method": "r²SCAN", "program": "dft", "energy_above_hull_meV_per_atom": 0, "band_gap_eV": 3.43, "band_gap_with_spin_orbit_eV": 3.34, "magnetic_order": "none"}, "notes_on_the_results": {"notes": ["The remaining notes are on the crystal's structure and ground state.", "The crystal's relaxation began in space group P2_12_12_1 with 12 atoms in the primitive cell, and ended within 0.03 Å of the higher symmetry of space group P4_12_12."], "on_the_method": {"known_error": "In our tests on crystals other than halides to which it gave 4 to 6 eV, HSE06 missed 14 measured band gaps by 0.4 eV on average, nearly always too narrow, and 28 edges of absorption by as much, either way."}}, "run_times": {"this_property": ["HSE06 single point with band energies, 2 runs (12 atoms, bands at 3 k-points): 20 s (24 k-points) and 21 s (32 k-points) on 16 vCPUs (AMD EPYC).", "HSE06+SOC single point with band energies (12 atoms, 24 k-points, bands at 3 k-points): 97 s on 16 vCPUs (AMD EPYC).", "Together these used 37 vCPU-minutes."]}}